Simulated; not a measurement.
{"formula": "Cs2Sn2O3", "space_group": "Pnma", "property": "electronic permittivity and Born charges", "method": {"name": "HSE06 perturbation theory, with the ions held, on the structure from r²SCAN+rVV10", "program": "dft", "known_error": "In our tests of HSE06 on 19 crystals without moments, the electronic permittivity was typically 2% from the measured one, and at worst 35% too low."}, "notes": ["The indices and the reflectance, at normal incidence, hold well below the gap and above the vibrations, and the polarisability is by Clausius and Mossotti's relation. A single permittivity is a mean over directions, and the single index and the reflectance follow from the mean electronic permittivity. The principal indices are listed lowest first, and the birefringence is their spread.", "Tensors have x along a and y in the plane of a and b, and a Born tensor is that of the atom at its site's listed position, with a row for each direction of the field. An element's sites are numbered in the structure's order.", "The structure's stability wasn't tested in HSE06.", "The values leave out spin–orbit coupling.", "The remaining notes are on the crystal's structure and ground state.", "The gap in r²SCAN+rVV10 is typically 20 to 30% too narrow, by our tests."], "structure": {"cell": {"a": 13.623, "b": 6.087, "c": 8.839}, "sites": [["Cs", "4c", 0.0934, 0.25, 0.1662], ["Cs", "4c", 0.3701, 0.25, 0.9693], ["Sn", "4c", 0.1318, 0.25, 0.7221], ["Sn", "4c", 0.303, 0.25, 0.4226], ["O", "4c", 0.1587, 0.25, 0.4944], ["O", "8d", 0.2264, 0.5026, 0.7691]], "relaxed_in": "r²SCAN+rVV10", "starting_structure": "a measured one from the Crystallography Open Database"}, "values": {"electronic_permittivity": 3.7, "refractive_index": 1.92, "principal_refractive_indices": [1.87, 1.923, 1.979], "birefringence": 0.109, "reflectance_below_the_gap": 0.1, "electronic_polarisability_Å3_per_formula_unit": 20.7, "electronic_permittivity_tensor": [[3.5, 0, 0], [0, 3.92, 0], [0, 0, 3.7]], "born_charges_e": [{"site": "Cs1", "mean": 1.34, "tensor": [[1.43, 0, 0.27], [0, 1.25, 0], [0.26, 0, 1.34]]}, {"site": "Cs2", "mean": 1.32, "tensor": [[1.09, 0, 0.05], [0, 1.57, 0], [0.13, 0, 1.31]]}, {"site": "Sn1", "mean": 1.93, "tensor": [[1.43, 0, -0.33], [0, 2.3, 0], [0.05, 0, 2.04]]}, {"site": "Sn2", "mean": 2.06, "tensor": [[1.59, 0, -0.15], [0, 2.43, 0], [-0.45, 0, 2.16]]}, {"site": "O1", "mean": -2.21, "tensor": [[-2.3, 0, 0.51], [0, -1.37, 0], [1.39, 0, -2.96]]}, {"site": "O2", "mean": -2.22, "tensor": [[-1.62, -0.44, 0.02], [-0.6, -3.08, -1.2], [-0.06, -1.04, -1.95]]}]}, "ground_state": {"method": "r²SCAN+rVV10", "program": "dft", "energy_above_hull_meV_per_atom": 0, "magnetic_order": "none"}, "run_times": {"this_property": ["HSE06 single point (28 atoms, 8 k-points): 41 s on 16 vCPUs (Intel Xeon).", "HSE06 DFPT permittivity and Born charges with their ground state (28 atoms, 8 k-points, further k-points of its own for the field's response): 3.8 min on 32 vCPUs (Intel Xeon).", "Together these used 2.2 vCPU-hours."]}}